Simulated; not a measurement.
{"formula": "CuZn2TeO6", "space_group": "P2_1/c", "property": "band gap and magnetic moments under pressure", "method": {"name": "r²SCAN, from cells of slightly less and more volume with the shape and atoms relaxed, at 0 K", "program": "dft", "known_error": "In our tests of r²SCAN on nine mostly stiff crystals without moments, the gap's dE/d ln V was on average 1.0 eV from the measured one and its dE/dP 7 meV per GPa, though a soft crystal's error per GPa can be many times that, and those tests say nothing of a magnet's slopes."}, "notes": ["The slopes leave out spin–orbit coupling, which can change them.", "The remaining notes are on the crystal's structure and ground state.", "r²SCAN can choose the wrong magnetic order, or give one to a crystal that really has none."], "caution": "The crystal's structure or ground state is in some doubt; see the notes after the results.", "structure": {"cell": {"a": 4.964, "b": 5.069, "c": 9.835, "beta": 120.05}, "sites": [["Cu", "2a", 0, 0, 0], ["Zn", "4e", 0.252, 0.0357, 0.7349], ["Te", "2d", 0.5, 0, 0.5], ["O", "4e", 0.1561, 0.1138, 0.3031], ["O", "4e", 0.2362, 0.6925, 0.0542], ["O", "4e", 0.4185, 0.2059, 0.1053]], "relaxed_in": "r²SCAN", "starting_structure": "a calculated one from the Alexandria database"}, "values": {"gap_slope_with_pressure_meV_per_GPa": 11.8, "gap_slope_with_log_volume_eV": -1.5, "least_direct_gap_slope_with_log_volume_eV": -1.43, "log_moment_slope_with_log_volume": 0.01, "hydrostatic_bulk_modulus_GPa": 127}, "ground_state": {"method": "r²SCAN", "program": "dft", "energy_above_hull_meV_per_atom": 33, "band_gap_eV": 1.61, "band_gap_with_spin_orbit_eV": 1.6, "magnetic_order": "antiferromagnetic"}, "notes_on_the_results": {"notes": ["With 2% less and more volume (steps of 0.02 in ln V), and the shape and atoms relaxed, in the same magnetic order, the pressure changes by +2.64 and −2.46 GPa, which is a bulk modulus of 127 GPa. Each 1% of volume changes a by 0.09%, b by 0.10% and c by 0.62%, and the angles too.", "The r²SCAN gap changes by +31 meV when squeezed and by −29 meV when stretched, so dE/d ln V is −1.50 eV and dE/dP is 11.8 meV per GPa.", "The least direct gap changes by +27 meV when squeezed and by −30 meV when stretched, so its dE/d ln V is −1.43 eV and its dE/dP is 11.2 meV per GPa.", "The integral of the spin density's size, which is 0.10 μB per atom, changes by −0.05% when squeezed and by 0.00% when stretched, so d ln m/d ln V is 0.01.", "The remaining notes are on the crystal's structure and ground state.", "Without a U, the gap in r²SCAN of a compound with moments on an open d shell can be several times too narrow."]}, "run_times": {"this_property": ["r²SCAN relaxation in a fixed cell, 7 runs (40 atoms, 96 k-points, spin-polarised): from 74 s (3 steps) to 2.6 min (6 steps) on 16 vCPUs (AMD EPYC), summing to 13 min.", "r²SCAN single point with band energies, 3 runs (40 atoms, 96 k-points, spin-polarised): from 98 s to 2.1 min (both of those: bands at 72 k-points) on 16 vCPUs (AMD EPYC), summing to 5.6 min.", "Together these used 5.1 vCPU-hours."]}}